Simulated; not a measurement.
{"formula": "MgWO4", "space_group": "P2/c", "property": "relaxed structure and ground state", "method": {"name": "PBE+D3", "program": "dft", "in_general": "The crystal is relaxed with density functional theory in a plane-wave PAW code, using PBE+D3, with spin. That is PBE, a GGA functional, with the D3(BJ) correction for dispersion forces. DFT starts from a learned potential's guess (PET-MAD or PET-OMat) where that lies near the starting structure, and from the starting structure too where the guess goes far. A few collinear magnetic orders are tried wherever a moment survives, and the relaxation keeps the starting symmetry unless such an order lowers it. All this is at 0 K, for perfectly ordered crystals, without zero-point energy, spin–orbit coupling or a Hubbard U."}, "values": {"volume_Å3_per_atom": 11.05, "density_g_per_cm3": 6.82, "formation_energy_eV_per_atom": -2.472, "band_gap_eV": 3.35, "least_direct_gap_eV": 3.43, "magnetic_order": "none"}, "structure": {"cell": {"a": 4.698, "b": 5.71, "c": 4.943, "beta": 90.52}, "sites": [["Mg", "2e", 0, 0.1718, 0.25], ["W", "2f", 0.5, 0.6821, 0.25], ["O", "4g", 0.2427, 0.1225, 0.5994], ["O", "4g", 0.2831, 0.3928, 0.0636]], "relaxed_in": "PBE+D3", "starting_structure": "a measured one from the Crystallography Open Database", "before_relaxation": {"space_group": "P2/c", "cell": {"a": 4.695, "b": 5.683, "c": 4.937, "beta": 90.93}, "sites": [["Mg", "2e", 0, 0.175, 0.25], ["W", "2f", 0.5, 0.6818, 0.25], ["O", "4g", 0.245, 0.123, 0.599], ["O", "4g", 0.28, 0.394, 0.065]]}}, "measured": ["Measured at an unlisted temperature: a = 4.695 Å, b = 5.683 Å, c = 4.937 Å and β = 90.93° (Zeitschrift für Kristallographie 207, 193, 1993; COD 9013903). The relaxed volume is 0.7% larger. In the measured cell, the relaxed fractional coordinates put every atom within 0.02 Å of its measured place."], "notes_on_the_results": {"notes": ["Relaxed MgWO₄: space group P2/c, 12 atoms in the primitive cell, 11.05 Å³ per atom, 6.82 g/cm³", "Neighbours: Mg has 6 O (2 at 2.06, 2 at 2.08 and 2 at 2.17 Å) [MgO₆ octahedron, angles 78 to 104°]. W has 6 O (2 at 1.80, 2 at 1.91 and 2 at 2.14 Å) [WO₆ octahedron, uneven bonds, angles 75 to 103°]. O1 has 1 W at 1.80 Å and 2 Mg at 2.08 and 2.17 Å. O2 has 2 W at 1.91 and 2.14 Å and 1 Mg at 2.06 Å. The shortest Mg–Mg distance is 3.16 Å, W–W 3.23 Å and Mg–W 3.49 Å.", "Formation energy: −2.472 eV per atom, from hcp Mg (space group P6_3/mmc), bcc W (space group Im-3m) and O₂ molecules.", "Magnetism: no moments survive from a start with parallel spins.", "Band gap (PBE+D3): 3.35 eV, indirect, from the zone-boundary point k = (0.5, 0, 0) to the zone-boundary point k = (0, 0.5, 0). The least direct gap is 3.43 eV, at the zone-boundary point k = (0, 0.5, 0). Here k is in the reciprocal axes of the conventional cell."]}, "run_times": {"this_calculation": ["PBE+D3 single point, 2 runs (12 atoms): 6 s (300 k-points) and 7 s (72 k-points, spin-polarised) on 4 vCPUs (Intel Xeon).", "PBE+D3 relaxation (12 atoms, 72 k-points, 7 steps): 45 s on 4 vCPUs (Intel Xeon).", "PBE+D3 single point with band energies, 3 runs (12 atoms, 72 k-points): from 3 s (bands at 9 k-points) to 8 s (bands at 139 k-points) on 4 vCPUs (Intel Xeon), summing to 15 s.", "s-dftd3, D3 dispersion energies at several volumes (12 atoms): 2 s on 4 vCPUs (AMD EPYC).", "Together these used 5.0 vCPU-minutes."]}}